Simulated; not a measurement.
{"formula": "ZrF4", "space_group": "C2/c", "property": "infrared spectrum", "method": {"name": "r²SCAN, from the harmonic vibrations at Γ and the Born charges", "program": "dft", "known_error": "In our tests of r²SCAN on 200 measured infrared and Raman lines of 41 crystals, half of the frequencies were within 1.6% and nine in ten within 7%, soft ones worst, but no intensity was compared with a measurement."}, "notes": ["By symmetry, the optical modes are 20Ag + 22Bg, seen in Raman spectra alone; and 22Au + 23Bu, seen in infrared spectra alone.", "Only a few kinds of bond are examined in naming a mode's motion, so it may also stretch others.", "The lines are at their harmonic, transverse frequencies. Stability away from Γ wasn't calculated. Intensities are areas, averaged over directions and for a mole of the formula as it's written. A relative one has the largest as 100, and is null where symmetry forbids the line. Brackets give the direction of the field that is absorbed. Only the main shares of the kinetic energy are given.", "The remaining notes are on the crystal's structure and ground state.", "A real form can lie above another if it is made at high pressure or temperature. DFT can also misrank two forms, as r²SCAN puts rutile above anatase, and hcp Co above bcc.", "The gap of a halide in r²SCAN is typically 25 to 35% too narrow, by our tests."], "structure": {"cell": {"a": 11.826, "b": 9.976, "c": 7.729, "beta": 126.15}, "sites": [["Zr", "4e", 0, 0.214, 0.25], ["Zr", "8f", 0.2053, 0.4287, 0.8328], ["F", "4c", 0.25, 0.25, 0], ["F", "4e", 0, 0.6068, 0.25], ["F", "8f", 0.1095, 0.2925, 0.5754], ["F", "8f", 0.1172, 0.0541, 0.4556], ["F", "8f", 0.1183, 0.3794, 0.2827], ["F", "8f", 0.1232, 0.1534, 0.1502], ["F", "8f", 0.2121, 0.4707, 0.1063]], "relaxed_in": "r²SCAN", "starting_structure": "a calculated one from the Materials Project"}, "values": {"infrared_active_lines": 45, "strongest_line_cm-1": 480, "its_intensity_km_per_mol": 410, "total_intensity_km_per_mol": 2665, "highest_polar_longitudinal_frequency_cm-1": 690, "lines": [{"frequency_cm-1": 86, "symmetry": "Bg", "relative_intensity": null, "raman_active": true, "kinetic_energy": "F 90%"}, {"frequency_cm-1": 89, "symmetry": "Bu (⊥ b)", "relative_intensity": 0, "raman_active": false, "kinetic_energy": "F 98%"}, {"frequency_cm-1": 102, "symmetry": "Bu (⊥ b)", "relative_intensity": 0, "raman_active": false, "kinetic_energy": "F 92%"}, {"frequency_cm-1": 107, "symmetry": "Au (∥ b)", "relative_intensity": 0, "raman_active": false, "kinetic_energy": "F 94%"}, {"frequency_cm-1": 110, "symmetry": "Ag", "relative_intensity": null, "raman_active": true, "kinetic_energy": "F 80%, Zr 20%"}, {"frequency_cm-1": 111, "symmetry": "Bg", "relative_intensity": null, "raman_active": true, "kinetic_energy": "Zr 70%, F 30%"}, {"frequency_cm-1": 118, "symmetry": "Ag", "relative_intensity": null, "raman_active": true, "kinetic_energy": "F 81%, Zr 19%"}, {"frequency_cm-1": 118, "symmetry": "Bg", "relative_intensity": null, "raman_active": true, "kinetic_energy": "F 86%"}, {"frequency_cm-1": 126, "symmetry": "Bg", "relative_intensity": null, "raman_active": true, "kinetic_energy": "F 96%"}, {"frequency_cm-1": 139, "symmetry": "Au (∥ b)", "relative_intensity": 0, "raman_active": false, "kinetic_energy": "F 88%"}, {"frequency_cm-1": 147, "symmetry": "Bu (⊥ b)", "relative_intensity": 0, "raman_active": false, "kinetic_energy": "F 94%"}, {"frequency_cm-1": 152, "symmetry": "Ag", "relative_intensity": null, "raman_active": true, "kinetic_energy": "F 95%"}, {"frequency_cm-1": 154, "symmetry": "Bg", "relative_intensity": null, "raman_active": true, "kinetic_energy": "Zr 70%, F 30%"}, {"frequency_cm-1": 156, "symmetry": "Bu (⊥ b)", "relative_intensity": 0, "raman_active": false, "kinetic_energy": "F 83%, Zr 17%"}, {"frequency_cm-1": 168, "symmetry": "Ag", "relative_intensity": null, "raman_active": true, "kinetic_energy": "F 59%, Zr 41%"}, {"frequency_cm-1": 174, "symmetry": "Bu (⊥ b)", "relative_intensity": 11, "raman_active": false, "kinetic_energy": "Zr 65%, F 35%"}, {"frequency_cm-1": 180, "symmetry": "Au (∥ b)", "relative_intensity": 0, "raman_active": false, "kinetic_energy": "F 95%"}, {"frequency_cm-1": 188, "symmetry": "Ag", "relative_intensity": null, "raman_active": true, "kinetic_energy": "F 69%, Zr 31%"}, {"frequency_cm-1": 189, "symmetry": "Bg", "relative_intensity": null, "raman_active": true, "kinetic_energy": "F 68%, Zr 32%"}, {"frequency_cm-1": 191, "symmetry": "Bu (⊥ b)", "relative_intensity": 72, "raman_active": false, "kinetic_energy": "F 63%, Zr 37%"}, {"frequency_cm-1": 195, "symmetry": "Bg", "relative_intensity": null, "raman_active": true, "kinetic_energy": "F 76%, Zr 24%"}, {"frequency_cm-1": 200, "symmetry": "Au (∥ b)", "relative_intensity": 5, "raman_active": false, "kinetic_energy": "F 88%"}, {"frequency_cm-1": 203, "symmetry": "Au (∥ b)", "relative_intensity": 5, "raman_active": false, "kinetic_energy": "F 93%"}, {"frequency_cm-1": 210, "symmetry": "Ag", "relative_intensity": null, "raman_active": true, "kinetic_energy": "Zr 57%, F 43%"}, {"frequency_cm-1": 210, "symmetry": "Bu (⊥ b)", "relative_intensity": 64, "raman_active": false, "kinetic_energy": "F 71%, Zr 29%"}, {"frequency_cm-1": 211, "symmetry": "Au (∥ b)", "relative_intensity": 2, "raman_active": false, "kinetic_energy": "F 80%, Zr 20%"}, {"frequency_cm-1": 214, "symmetry": "Bu (⊥ b)", "relative_intensity": 36, "raman_active": false, "kinetic_energy": "F 83%, Zr 17%"}, {"frequency_cm-1": 222, "symmetry": "Ag", "relative_intensity": null, "raman_active": true, "kinetic_energy": "F 57%, Zr 43%"}, {"frequency_cm-1": 222, "symmetry": "Bg", "relative_intensity": null, "raman_active": true, "kinetic_energy": "F 79%, Zr 21%"}, {"frequency_cm-1": 229, "symmetry": "Au (∥ b)", "relative_intensity": 61, "raman_active": false, "kinetic_energy": "F 59%, Zr 41%"}, {"frequency_cm-1": 239, "symmetry": "Bg", "relative_intensity": null, "raman_active": true, "kinetic_energy": "F 83%, Zr 17%"}, {"frequency_cm-1": 241, "symmetry": "Au (∥ b)", "relative_intensity": 2, "raman_active": false, "kinetic_energy": "F 84%, Zr 16%"}, {"frequency_cm-1": 244, "symmetry": "Bu (⊥ b)", "relative_intensity": 12, "raman_active": false, "kinetic_energy": "F 90%"}, {"frequency_cm-1": 245, "symmetry": "Ag", "relative_intensity": null, "raman_active": true, "kinetic_energy": "F 83%, Zr 17%"}, {"frequency_cm-1": 255, "symmetry": "Au (∥ b)", "relative_intensity": 18, "raman_active": false, "kinetic_energy": "F 77%, Zr 23%"}, {"frequency_cm-1": 262, "symmetry": "Bu (⊥ b)", "relative_intensity": 11, "raman_active": false, "kinetic_energy": "Zr 52%, F 48%"}, {"frequency_cm-1": 262, "symmetry": "Bu (⊥ b)", "relative_intensity": 4, "raman_active": false, "kinetic_energy": "F 83%, Zr 17%"}, {"frequency_cm-1": 263, "symmetry": "Bg", "relative_intensity": null, "raman_active": true, "kinetic_energy": "F 88%"}, {"frequency_cm-1": 265, "symmetry": "Ag", "relative_intensity": null, "raman_active": true, "kinetic_energy": "F 95%"}, {"frequency_cm-1": 273, "symmetry": "Au (∥ b)", "relative_intensity": 11, "raman_active": false, "kinetic_energy": "F 71%, Zr 29%"}, {"frequency_cm-1": 276, "symmetry": "Ag", "relative_intensity": null, "raman_active": true, "kinetic_energy": "F 91%"}, {"frequency_cm-1": 285, "symmetry": "Bu (⊥ b)", "relative_intensity": 9, "raman_active": false, "kinetic_energy": "F 55%, Zr 45%"}, {"frequency_cm-1": 290, "symmetry": "Au (∥ b)", "relative_intensity": 3, "raman_active": false, "kinetic_energy": "F 76%, Zr 24%"}, {"frequency_cm-1": 298, "symmetry": "Bg", "relative_intensity": null, "raman_active": true, "kinetic_energy": "F 86%"}, {"frequency_cm-1": 300, "symmetry": "Ag", "relative_intensity": null, "raman_active": true, "kinetic_energy": "F 86%"}, {"frequency_cm-1": 303, "symmetry": "Bu (⊥ b)", "relative_intensity": 2, "raman_active": false, "kinetic_energy": "F 95%"}, {"frequency_cm-1": 316, "symmetry": "Bg", "relative_intensity": null, "raman_active": true, "kinetic_energy": "F 72%, Zr 28%"}, {"frequency_cm-1": 317, "symmetry": "Bu (⊥ b)", "relative_intensity": 0, "raman_active": false, "kinetic_energy": "F 83%, Zr 17%"}, {"frequency_cm-1": 328, "symmetry": "Ag", "relative_intensity": null, "raman_active": true, "kinetic_energy": "Zr 57%, F 43%"}, {"frequency_cm-1": 330, "symmetry": "Au (∥ b)", "relative_intensity": 0, "raman_active": false, "kinetic_energy": "F 67%, Zr 33%"}, {"frequency_cm-1": 335, "symmetry": "Bg", "relative_intensity": null, "raman_active": true, "kinetic_energy": "F 76%, Zr 24%"}, {"frequency_cm-1": 336, "symmetry": "Au (∥ b)", "relative_intensity": 0, "raman_active": false, "kinetic_energy": "F 93%", "motion": "stretches Zr–F"}, {"frequency_cm-1": 340, "symmetry": "Ag", "relative_intensity": null, "raman_active": true, "kinetic_energy": "F 99%"}, {"frequency_cm-1": 343, "symmetry": "Au (∥ b)", "relative_intensity": 0, "raman_active": false, "kinetic_energy": "F 71%, Zr 29%"}, {"frequency_cm-1": 346, "symmetry": "Au (∥ b)", "relative_intensity": 0, "raman_active": false, "kinetic_energy": "F 97%"}, {"frequency_cm-1": 353, "symmetry": "Bg", "relative_intensity": null, "raman_active": true, "kinetic_energy": "F 51%, Zr 49%"}, {"frequency_cm-1": 353, "symmetry": "Bu (⊥ b)", "relative_intensity": 0, "raman_active": false, "kinetic_energy": "F 98%", "motion": "stretches Zr–F"}, {"frequency_cm-1": 359, "symmetry": "Bg", "relative_intensity": null, "raman_active": true, "kinetic_energy": "F 73%, Zr 27%"}, {"frequency_cm-1": 362, "symmetry": "Ag", "relative_intensity": null, "raman_active": true, "kinetic_energy": "F 95%", "motion": "stretches Zr–F"}, {"frequency_cm-1": 366, "symmetry": "Au (∥ b)", "relative_intensity": 2, "raman_active": false, "kinetic_energy": "F 57%, Zr 43%"}, {"frequency_cm-1": 367, "symmetry": "Bu (⊥ b)", "relative_intensity": 6, "raman_active": false, "kinetic_energy": "F 80%, Zr 20%"}, {"frequency_cm-1": 368, "symmetry": "Bg", "relative_intensity": null, "raman_active": true, "kinetic_energy": "F 96%", "motion": "stretches Zr–F"}, {"frequency_cm-1": 371, "symmetry": "Ag", "relative_intensity": null, "raman_active": true, "kinetic_energy": "F 54%, Zr 46%", "motion": "stretches Zr–F"}, {"frequency_cm-1": 378, "symmetry": "Bu (⊥ b)", "relative_intensity": 1, "raman_active": false, "kinetic_energy": "F 88%", "motion": "stretches Zr–F"}, {"frequency_cm-1": 385, "symmetry": "Au (∥ b)", "relative_intensity": 5, "raman_active": false, "kinetic_energy": "F 83%, Zr 17%", "motion": "stretches Zr–F"}, {"frequency_cm-1": 391, "symmetry": "Bg", "relative_intensity": null, "raman_active": true, "kinetic_energy": "F 73%, Zr 27%", "motion": "stretches Zr–F"}, {"frequency_cm-1": 393, "symmetry": "Ag", "relative_intensity": null, "raman_active": true, "kinetic_energy": "F 89%", "motion": "stretches Zr–F"}, {"frequency_cm-1": 398, "symmetry": "Bu (⊥ b)", "relative_intensity": 3, "raman_active": false, "kinetic_energy": "F 91%"}, {"frequency_cm-1": 399, "symmetry": "Bg", "relative_intensity": null, "raman_active": true, "kinetic_energy": "F 69%, Zr 31%", "motion": "stretches Zr–F"}, {"frequency_cm-1": 408, "symmetry": "Ag", "relative_intensity": null, "raman_active": true, "kinetic_energy": "F 95%", "motion": "stretches Zr–F"}, {"frequency_cm-1": 412, "symmetry": "Bu (⊥ b)", "relative_intensity": 57, "raman_active": false, "kinetic_energy": "F 98%", "motion": "stretches Zr–F"}, {"frequency_cm-1": 414, "symmetry": "Bg", "relative_intensity": null, "raman_active": true, "kinetic_energy": "F 93%", "motion": "stretches Zr–F"}, {"frequency_cm-1": 425, "symmetry": "Bg", "relative_intensity": null, "raman_active": true, "kinetic_energy": "F 92%", "motion": "stretches Zr–F"}, {"frequency_cm-1": 433, "symmetry": "Au (∥ b)", "relative_intensity": 2, "raman_active": false, "kinetic_energy": "F 92%", "motion": "stretches Zr–F"}, {"frequency_cm-1": 439, "symmetry": "Au (∥ b)", "relative_intensity": 4, "raman_active": false, "kinetic_energy": "F 96%", "motion": "stretches Zr–F"}, {"frequency_cm-1": 442, "symmetry": "Bu (⊥ b)", "relative_intensity": 3, "raman_active": false, "kinetic_energy": "F 95%", "motion": "stretches Zr–F"}, {"frequency_cm-1": 457, "symmetry": "Ag", "relative_intensity": null, "raman_active": true, "kinetic_energy": "F 92%", "motion": "stretches Zr–F"}, {"frequency_cm-1": 469, "symmetry": "Bu (⊥ b)", "relative_intensity": 59, "raman_active": false, "kinetic_energy": "F 95%", "motion": "stretches Zr–F"}, {"frequency_cm-1": 470, "symmetry": "Bg", "relative_intensity": null, "raman_active": true, "kinetic_energy": "F 96%", "motion": "stretches Zr–F"}, {"frequency_cm-1": 480, "symmetry": "Au (∥ b)", "relative_intensity": 100, "raman_active": false, "kinetic_energy": "F 95%", "motion": "stretches Zr–F"}, {"frequency_cm-1": 489, "symmetry": "Ag", "relative_intensity": null, "raman_active": true, "kinetic_energy": "F 96%", "motion": "stretches Zr–F"}, {"frequency_cm-1": 499, "symmetry": "Bu (⊥ b)", "relative_intensity": 71, "raman_active": false, "kinetic_energy": "F 95%", "motion": "stretches Zr–F"}, {"frequency_cm-1": 597, "symmetry": "Au (∥ b)", "relative_intensity": 3, "raman_active": false, "kinetic_energy": "F 99%", "motion": "stretches Zr–F"}, {"frequency_cm-1": 614, "symmetry": "Bu (⊥ b)", "relative_intensity": 0, "raman_active": false, "kinetic_energy": "F 97%", "motion": "stretches Zr–F"}, {"frequency_cm-1": 641, "symmetry": "Bg", "relative_intensity": null, "raman_active": true, "kinetic_energy": "F 98%", "motion": "stretches Zr–F"}, {"frequency_cm-1": 641, "symmetry": "Ag", "relative_intensity": null, "raman_active": true, "kinetic_energy": "F 99%", "motion": "stretches Zr–F"}, {"frequency_cm-1": 663, "symmetry": "Au (∥ b)", "relative_intensity": 3, "raman_active": false, "kinetic_energy": "F 99%", "motion": "stretches Zr–F"}]}, "ground_state": {"method": "r²SCAN", "program": "dft", "energy_above_hull_meV_per_atom": 6, "magnetic_order": "none"}, "notes_on_the_results": {"notes": ["The Born charges, as means over directions and each element's atoms, are 5.43 for Zr and −1.36 for F. A line's dipole needn't follow from the mean Born charges, since their principal values run from −3.03 to −0.60 for F.", "The remaining notes are on the crystal's structure and ground state.", "The crystal lies 6 meV per atom above another structure of this formula, a measured one (COD 2019609) in space group P2_1/c."]}, "run_times": {"this_property": ["r²SCAN DFPT Γ-point phonons, permittivity and Born charges with their ground state (30 atoms, 3×3×3 k-mesh, further k-points of its own for the field's response): 97 s on 16 vCPUs (AMD EPYC)."]}}